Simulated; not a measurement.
{"formula": "Rb3PrTm2Se6", "space_group": "C2/m", "property": "orbital make-up of the electronic states", "method": {"name": "r²SCAN+rVV10, with Löwdin's projections of the states", "program": "our DFT code", "known_error": "In our tests on 61 crystals, our DFT code and VASP agreed within 0.05 eV on a centre and 1 point on a share nine times in ten, but another choice of orbitals often changes a share by 10 to 60% of itself, and typically moves a centre by 0.1 eV, or by 0.3 for an early metal's d and 0.7 for a metal's p."}, "notes": ["Our DFT code projects the states on free atoms' orbitals, made orthogonal by Löwdin's method, and our own script averages over energy, so counts and shares are approximate.", "A shell's centre is the mean energy of the middle 80% of its filled states, over all its element's atoms, and its marks are the means around their 10% and 90% points. Its count includes its share of the bonds, so a formally empty shell has one too.", "Energies are from the valence-band top, and states are counted down to −17 eV. A shell may have gaps between its marks, so its centre is a mean and needn't be a level. Weight in a distant band can pull a mark far out, and the centre too.", "The shares of the highest filled and the lowest empty state are means over any states that are degenerate with them. Those within 0.3 eV can differ, since a flatter band nearby can outweigh that state.", "The rest of the states lies in shells that aren't named, such as most elements' outer s, or in no orbital, as between the atoms. Most metals' empty p shells aren't projected on, so their neighbours' counts and shares take in part of that weight.", "The d shells of Pr and Tm are wide enough to take in part of the neighbours' states, so their weight in the filled states can be too high.", "These states are calculated without spin–orbit coupling, which would split Rb 4p and Se 4p.", "The remaining notes are on the crystal's structure and ground state.", "Pr and Tm are calculated as trivalent, with their 4f electrons held in the core, so those moments and levels are left out. Their PAW files are pslibrary's, regenerated with an added f projector that was set by agreement with VASP.", "Tm's empty 4f level may really lie below the conduction band, and narrow the gap.", "The gap in r²SCAN+rVV10 is usually too narrow, unless a real 4f level lies inside it."], "values": {"filled_shells": {"Rb 4p": {"electrons_per_atom": 6.0, "centre_eV": -10.5, "lower_mark_eV": -11.0, "upper_mark_eV": -10.3}, "Pr 5d": {"electrons_per_atom": 1.8, "centre_eV": null, "lower_mark_eV": null, "upper_mark_eV": -1.1}, "Tm 5d": {"electrons_per_atom": 1.8, "centre_eV": null, "lower_mark_eV": null, "upper_mark_eV": -1.1}, "Se 4p": {"electrons_per_atom": 4.9, "centre_eV": -1.51, "lower_mark_eV": -2.7, "upper_mark_eV": -0.5}}, "shares_within_0.3_eV_of_the_valence_band_top_percent": {"Se 4p": 95, "Tm 5d": 2, "Pr 5d": 1, "the rest": 2}, "shares_within_0.3_eV_of_the_conduction_band_bottom_percent": {"Tm 5d": 39, "Pr 5d": 35, "Se 4p": 8, "the rest": 18}, "shares_of_the_highest_filled_state_percent": {"Se 4p": 98, "the rest": 1}, "shares_of_the_lowest_empty_state_percent": {"Tm 5d": 40, "Pr 5d": 34, "Se 4p": 6, "the rest": 20}}, "structure": {"cell": {"a": 7.299, "b": 12.644, "c": 8.266, "beta": 107.15}, "sites": [["Rb", "2a", 0, 0, 0], ["Rb", "4g", 0, 0.3367, 0], ["Pr", "2d", 0, 0.5, 0.5], ["Tm", "4h", 0, 0.167, 0.5], ["Se", "4i", 0.2187, 0, 0.697], ["Se", "8j", 0.2397, 0.3265, 0.6983]], "relaxed_in": "r²SCAN+rVV10", "starting_structure": "a calculated one from the Alexandria database"}, "ground_state": {"method": "r²SCAN+rVV10", "program": "our DFT code", "energy_above_hull_meV_per_atom": 7, "magnetic_order_without_4f_moments": "none"}, "notes_on_the_results": {"notes": ["Part of Pr 5d lies far down, among the s bands, which pull its lower mark down to −10.1 eV, and can pull its centre too, which comes out at −2.51 eV, so neither is given as a value.", "Part of Tm 5d lies far down, among the s bands, which pull its lower mark down to −11.4 eV, and can pull its centre too, which comes out at −2.74 eV, so neither is given as a value.", "The highest energy at which Rb 4p holds most of the states is −10.06 eV, and the next band begins 6.75 eV above that."]}, "run_times": {"this_property": ["Our DFT code, r²SCAN+rVV10 single point with density of states (12 atoms, 4×4×4 k-mesh, 567-point k-mesh for the density of states): 53 s on 16 vCPUs (Intel Xeon)."]}}